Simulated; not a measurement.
{"formula": "BaCuFeF7", "space_group": "C2", "property": "orbital make-up of the electronic states", "method": {"name": "r²SCAN+U (U = 3 eV on Cu and 2.5 eV on Fe), with Löwdin's projections of the states", "program": "our DFT code", "known_error": "In our tests on eleven compounds of Cr to Ni, VASP's U, which acts on other orbitals than our DFT code's, gave the d states 1 to 9 points more of the valence edge, in one made the lowest empty state another band's, and moved the d states' centre up by up to 0.4 eV and the anion's p down by up to 0.6 in the five where those were compared, while another choice of orbitals often changes a share by 10 to 60% of itself."}, "notes": ["Our DFT code projects the states on free atoms' orbitals, made orthogonal by Löwdin's method, and our own script averages over energy, so counts and shares are approximate.", "A shell's centre is the mean energy of the middle 80% of its filled states, over all its element's atoms, and its marks are the means around their 10% and 90% points. Its count includes its share of the bonds, so a formally empty shell has one too.", "What a shell has below the lowest energy that is counted, as in the 2s bands of N, O and F, is left out, so its count can be short.", "Energies are from the valence-band top, and states are counted down to −12 eV, or −17 for Ba 5p. A shell may have gaps between its marks, so its centre is a mean and needn't be a level. Weight in a distant band can pull a mark far out, and the centre too.", "The U lowers the filled states of the shell that it acts on and raises the empty ones, so these figures depend on its size.", "The shares of the highest filled and the lowest empty state are means over any states that are degenerate with them. Those within 0.3 eV can differ, since a flatter band nearby can outweigh that state.", "The rest of the states lies in shells that aren't named, such as most elements' outer s, or in no orbital, as between the atoms. Most metals' empty p shells aren't projected on, so their neighbours' counts and shares take in part of that weight.", "The empty d shell of Ba is projected on for the shares, and not for the counts.", "The d shell of Ba is wide enough to take in part of the neighbours' states, so its weight in the filled states can be too high.", "These states are calculated without spin–orbit coupling, which would split Ba 5p.", "The remaining notes are on the crystal's structure and ground state.", "In our tests on five chlorides and bromides, the gap in r²SCAN with a U was up to 1.5 eV too narrow. We have tested no fluoride, whose gap may be several eV too narrow.", "r²SCAN+U can choose the wrong magnetic order, or give one to a crystal that really has none.", "Where Cu is beyond divalent, the gap and the moments can be false: r²SCAN with a U gave both to LaCuO₃, whose films are paramagnetic metals (Wang et al., arXiv:2504.07369, 2025)."], "caution": "The crystal's structure or ground state is in some doubt; see the notes after the results.", "values": {"filled_shells": {"Ba 5p": {"electrons_per_atom": 6.0, "centre_eV": -9.72, "lower_mark_eV": -9.8, "upper_mark_eV": -8.8}, "Cu 3d": {"electrons_per_atom": 9.1, "centre_eV": -2.8, "lower_mark_eV": -5.1, "upper_mark_eV": -0.7}, "Fe 3d": {"electrons_per_atom": 5.5, "centre_eV": -5.83, "lower_mark_eV": -7.0, "upper_mark_eV": -2.0}, "F 2p": {"electrons_per_atom": 5.7, "centre_eV": -2.93, "lower_mark_eV": -5.0, "upper_mark_eV": -1.3}}, "shares_within_0.3_eV_of_the_valence_band_top_percent": {"Cu 3d": 55, "F 2p": 41, "Fe 3d": 2, "the rest": 1}, "shares_within_0.3_eV_of_the_conduction_band_bottom_percent": {"Fe 3d": 69, "Cu 3d": 20, "F 2p": 10, "the rest": 1}, "shares_of_the_highest_filled_state_percent": {"Cu 3d": 48, "F 2p": 46, "Fe 3d": 5, "the rest": 1}, "shares_of_the_lowest_empty_state_percent": {"Cu 3d": 72, "F 2p": 15, "Fe 3d": 7, "the rest": 5}}, "structure": {"cell": {"a": 10.688, "b": 9.943, "c": 5.63, "beta": 118.66}, "sites": [["Ba", "2a", 0, 0, 0], ["Ba", "2b", 0, 0.3686, 0.5], ["Cu", "4c", 0.1846, 0.7863, 0.6284], ["Fe", "4c", 0.1916, 0.5754, 0.1385], ["F", "2a", 0, 0.4905, 0], ["F", "2b", 0, 0.8662, 0.5], ["F", "4c", 0.1211, 0.6239, 0.7636], ["F", "4c", 0.125, 0.1416, 0.7621], ["F", "4c", 0.1306, 0.7375, 0.2358], ["F", "4c", 0.1328, 0.2261, 0.2664], ["F", "4c", 0.2456, 0.4786, 0.4742], ["F", "4c", 0.2511, 0.9068, 0.9762]], "relaxed_in": "r²SCAN+U (U = 3 eV on Cu and 2.5 eV on Fe)", "starting_structure": "a calculated one from the Alexandria database"}, "ground_state": {"method": "r²SCAN+U", "program": "our DFT code", "energy_above_hull_meV_per_atom": 0, "magnetic_order": "antiferromagnetic"}, "notes_on_the_results": {"notes": ["The highest energy at which Ba 5p holds most of the states is −9.59 eV, and the next band begins 2.50 eV above that.", "The remaining notes are on the crystal's structure and ground state.", "The electrons with a U may settle in several states, and this is the lowest that a search found in this cell."]}, "run_times": {"this_property": ["Our DFT code, r²SCAN+U single point with density of states, 2 runs (40 atoms, 45 k-points, 360-point k-mesh for the density of states, spin-polarised): 9.0 to 12 min each on 16 vCPUs (AMD EPYC).", "Of these, the runs added for the analysis of the shells (methods run: r²SCAN+U) used 3.1 vCPU-hours.", "Of these, the runs added for the analysis of the band edges (methods run: r²SCAN+U) used 2.4 vCPU-hours.", "A calculation may also rest on runs that weren't added for it."]}}